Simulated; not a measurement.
{"formula": "In7AlP8", "space_group": "F-43m", "property": "point defect", "of": {"defect": "O on P's site", "site": ["P", "16e", 0.875, 0.875, 0.875]}, "method": {"name": "HSE06 supercell at one k-point, with the atoms held where r²SCAN+rVV10 left them after a search in PBEsol, and corrected for its size", "program": "VASP 6.6.1, with our DFT code for the band gap and the permittivities, and pydefect 0.10.1 for the correction", "known_error": "Twenty donors' levels were 0.13 eV from measured ones on average, but the eight deeper than 0.1 eV were 0.3 off and the worst 1.2."}, "notes": ["Charges from +1 to −1 were calculated, in a supercell of 64 atoms whose images lie 11.7 Å apart. There, at one mean-value k-point, away from Γ, VASP relaxed nine defect structures with PBEsol, and then, with r²SCAN+rVV10, the best at each charge that the defect held. A relaxation stops, often at its first step in the second functional, once it is predicted to gain under 4 meV more in the first or 8 meV in the second, and that gain is counted. One that runs out of steps may have up to 50 meV left. The size correction (after Kumagai and Oba) uses a static permittivity of 12.0. Of two sites it is on the one that is lowest at a charge of +1, by 0.33 eV in PBEsol. Its other charges were started only there, and on another site its levels may differ.", "Only the nearest neighbours are listed, so longer bonds may be left out.", "The remaining notes are on the crystal's structure and ground state.", "The gap in r²SCAN+rVV10 is typically 20 to 30% too narrow, by our tests."], "caution": "Some of these results are doubtful; see the notes after them.", "structure": {"cell": {"a": 11.663}, "sites": [["In", "4a", 0, 0, 0], ["In", "24g", 0.0006, 0.25, 0.25], ["Al", "4b", 0.5, 0.5, 0.5], ["P", "16e", 0.3806, 0.3806, 0.3806], ["P", "16e", 0.875, 0.875, 0.875]], "relaxed_in": "r²SCAN+rVV10", "starting_structure": "an ordered model of a disordered alloy, made by putting other elements into a structure from the Materials Project or the Crystallography Open Database and relaxing it with the learned potential PET-OMat"}, "values": {"host_band_gap_eV": 1.7, "stable_charges": [1, 0, -1], "transition_levels": [{"charges": "+1/0", "above_valence_band_eV": 1.27, "below_conduction_band_eV": 0.42}, {"charges": "0/-1", "above_valence_band_eV": 1.6, "below_conduction_band_eV": 0.1}]}, "ground_state": {"method": "r²SCAN+rVV10", "program": "our DFT code", "energy_above_hull_meV_per_atom": 9, "magnetic_order": "none"}, "notes_on_the_results": {"notes": ["VASP then ran HSE06 on three of the defect's structures and on the perfect cell, with the atoms held. Those are the states that were stable in r²SCAN or might become so, and the hybrid hasn't tested any other charge. The valence-band top is the perfect cell's highest level, moved by r²SCAN's step from its k-point to the true top, and the gap of 1.7 eV is HSE06's by our DFT code.", "As the Fermi level rises through the gap, the defect's charge goes from +1 to 0, then −1. (+1/0) lies 1.27 eV above the valence-band top and 0.42 eV below the conduction-band bottom. (0/−1) lies 1.60 eV above the valence-band top and 0.10 eV below the conduction-band bottom.", "Counting from the valence-band top, the study from r²SCAN+rVV10's energies, in the same gap, has (+1/0) at 1.19 eV; (0/−1) at 1.51 eV.", "At a charge of +1, it has 4 In at 2.32 Å, where P had 4 In at 2.53 Å. At a charge of 0, with one unpaired electron and 43% of the atoms' spin on four In, it has 4 In at 2.28 Å, where P had 4 In at 2.53 Å. At a charge of −1, it has 4 In at 2.23 to 2.26 Å, where P had 4 In at 2.53 Å.", "The level (0/−1) lies so near the conduction-band bottom that the charge −1 may not be stable."]}, "run_times": {"this_property": ["Our DFT code, r²SCAN single point, 2 runs (16 atoms): 6 s (3×3×3 k-mesh) and 10 s (5×5×5 k-mesh) on 4 vCPUs (AMD EPYC).", "Our DFT code, r²SCAN single point with band energies, 3 runs (16 atoms): from 11 s (3×3×3 k-mesh, bands at 2 k-points) to 17 s (4×4×4 k-mesh, bands at 4 k-points) on 4 vCPUs (AMD EPYC), summing to 42 s.", "Our DFT code, HSE06 single point (16 atoms, 4×4×4 k-mesh): 47 s on 16 vCPUs (AMD EPYC).", "Our DFT code, r²SCAN DFPT Γ-point phonons, permittivity and Born charges with their ground state (16 atoms, 4×4×4 k-mesh, 4×4×4 k-mesh for the density and further k-points of its own for the field's response): 74 s on 16 vCPUs (AMD EPYC).", "pydefect, finite-size charge corrections, 11 runs: 2 to 3 s each on 4 vCPUs, summing to 25 s.", "Its runs, timed or not, include those on the perfect crystal, and the semilocal search for the defect's structures."]}}